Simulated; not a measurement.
{"formula": "Tl3VSe4", "space_group": "I-43m", "property": "point defect", "of": {"defect": "interstitial Tl"}, "method": {"name": "r²SCAN+rVV10 supercell at one k-point, searched from several starting structures in PBEsol, corrected for its size, and set against HSE06's band edges", "program": "VASP 6.6.1, with our DFT code for the band edges and the permittivity, and pydefect 0.10.1 for the correction"}, "notes": ["Charges from +1 to −1 were calculated, in a supercell of 48 atoms whose images lie 10.9 Å apart. There, at one mean-value k-point, away from Γ, VASP relaxed seven defect structures with PBEsol, and then, with r²SCAN+rVV10, the best at each charge that the defect held. A relaxation stops, often at its first step in the second functional, once it is predicted to gain under 4 meV more in the first or 8 meV in the second, and that gain is counted. One that runs out of steps may have up to 50 meV left. The size correction (after Kumagai and Oba) uses a static permittivity of 21.", "Only its likeliest places were calculated, so a lower one may have been missed. Only the nearest neighbours are listed, so longer bonds may be left out.", "The remaining notes are on the crystal's structure and ground state.", "The gap in r²SCAN+rVV10 is typically 20 to 30% too narrow, by our tests."], "caution": "Some of these results are doubtful; see the notes after them.", "structure": {"cell": {"a": 7.729}, "sites": [["Tl", "6b", 0, 0.5, 0.5], ["V", "2a", 0, 0, 0], ["Se", "8c", 0.1703, 0.1703, 0.1703]], "relaxed_in": "r²SCAN+rVV10", "starting_structure": "a calculated one from the Materials Project"}, "values": {"stable_charges": null, "transition_levels": null, "formation_energy_with_fermi_level_at_valence_band_top_eV": null, "formation_energy_with_fermi_level_in_mid_gap_eV": null}, "ground_state": {"method": "r²SCAN+rVV10", "program": "our DFT code", "energy_above_hull_meV_per_atom": 0, "magnetic_order": "none"}, "notes_on_the_results": {"notes": ["The band edges are HSE06's, by our DFT code, 2.3 eV apart. Aligned by the mean electrostatic potential, HSE06's valence-band top lies 0.17 eV below r²SCAN+rVV10's, and its conduction-band bottom 0.37 eV above r²SCAN+rVV10's, whose gap is 1.76 eV with the supercell's settings. These values leave out spin–orbit coupling, which narrows the ground state's gap by 0.02 eV. Unless it is said below, a deep level stays put while those edges move, so its depth changes by that edge's shift.", "The defect's levels aren't settled, since at a charge of 0 and −1 the whole cell rearranged. Started from the same rearrangement, the perfect supercell gains nothing that matters in PBEsol, so the rearrangement is the defect's own, and reaches too far for this cell.", "The study goes on without counting those runs of the defect, so none of the numbers below is settled. That leaves no calculated state at a charge of −1, though one there may be stable. It may lie far lower, so any formation energy below may be far too high, and any charge beyond those that were calculated is a guess. As the Fermi level rises through the gap, the defect's charge goes from +1 to 0. (+1/0) lies 2.06 eV above the valence-band top and 0.25 eV below the conduction-band bottom: its electron traps itself on a single V (one with 4 Se neighbours), though it is at the point of spreading. That comes from the closed shell's own orbital, counted from the band edge, which avoids the self-interaction that spreads such a carrier. This level moves with that edge, so HSE06's shift is no part of its depth.", "At a charge of +1, it has 4 Se at 2.97 to 3.21 Å and 2 Tl at 3.01 to 3.05 Å, and one Tl atom has moved 1.2 Å away from it. At a charge of 0 the defect has the trapped electron. 55% of its orbital is on one V, with 26% in all on three more V, up to 7.7 Å away. The first V's 4 bonds to Se, of 2.28 Å, lengthen by 0.06 Å.", "Formation energy, not settled: 1.08 eV with the Fermi level in mid-gap (−0.07 eV at the valence-band top and 1.99 eV at the conduction-band bottom), under the conditions of growth that favour the defect most, with a chemical potential, counted from the element at 0 K, of −0.34 eV for Tl, in equilibrium with solid Tl₂Se (structure by analogy) and solid V₃Se₄ from the Materials Project. Under the conditions that favour it least, it costs 0.49 eV more. Where the energy is below zero, the defect would form until it had moved the Fermi level.", "At a charge of 0 the defect can capture a hole from the valence-band top, which frees 2.06 eV. Its luminescence isn't settled, since its levels aren't, so these numbers are only for information. The atoms then move, by 2.3 amu^½ Å in mass-weighted distance, and give 0.22 eV to phonons, so the emission peaks at 1.84 eV. Of that relaxation, 0.09 eV is the correction for the cell's size, mostly for the ions' polarisation beyond it. The motion and its forces are only those within the cell. By the forces that set off that motion, the phonons' mean energy is 24 meV, and so the Huang–Rhys factor is 8.9. That makes the band 0.17 eV wide at half its height in the cold, and 0.26 eV at 300 K. The two states' parabolas cross 3.9 eV up, which is the classical barrier to capture without light. Any error in HSE06's gap passes into these energies.", "At a charge of 0 and −1 at least one starting structure didn't settle, or rearranged the whole cell, and is left out.", "These further numbers aren't settled. States at a charge of 0 and −1 aren't counted, since the whole cell rearranged. If they are counted, then by r²SCAN+rVV10's own states, at +1, 0 and −1, without the trapped one, (+1/0) lies 0.75 eV below the conduction-band bottom, and the uncounted state at a charge of −1 misses being stable by 0.58 eV. A carrier in a wide orbital is counted from its band edge there, and moves with it from r²SCAN to HSE06. The energy of so spread an electron depends on the cell. At its one k-point, the perfect crystal's lowest empty level lies 0.05 eV above the conduction-band bottom."], "on_the_method": {"known_error": "This sort of defect wasn't checked systematically, but donors' levels deeper than 0.1 eV were 0.4 eV from measured ones on average, and anion vacancies' 0.6 eV; formation energies were 0.5 eV off for Schottky and Frenkel pairs, nearly all in halides, and a like calculation of neutral oxygen vacancies was 0.8 eV off."}}, "run_times": {"this_property": ["Our DFT code, r²SCAN single point, 2 runs (8 atoms): 6 s (4×4×4 k-mesh) and 10 s (6×6×6 k-mesh) on 4 vCPUs (AMD EPYC).", "Our DFT code, r²SCAN single point with band energies, 2 runs (8 atoms, 4×4×4 k-mesh): 10 s (bands at 19 k-points) and 11 s (bands at 7 k-points) on 4 vCPUs (AMD EPYC).", "Our DFT code, HSE06 single point (8 atoms, 4×4×4 k-mesh): 25 s on 16 vCPUs (Intel Xeon).", "Our DFT code, r²SCAN single point with band energies (8 atoms, 5×5×5 k-mesh, bands at 4 k-points): 14 s on 4 vCPUs (Intel Xeon).", "Our DFT code, r²SCAN DFPT Γ-point phonons, permittivity and Born charges with their ground state (8 atoms, 4×4×4 k-mesh, further k-points of its own for the field's response): 1.7 min on 4 vCPUs (Intel Xeon).", "pydefect, finite-size charge corrections, 12 runs: 1 to 2 s each on 4 vCPUs (AMD EPYC), summing to 18 s.", "Its runs, timed or not, include those on the perfect crystal, and any on an element, but not those behind its hull of competing phases."]}}